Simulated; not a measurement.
{"formula": "Rb4NpPu3O12", "space_group": "I4/mmm", "property": "Mössbauer parameters", "of": {"nucleus": "237Np"}, "method": {"name": "r²SCAN", "program": "dft", "known_error": "In our tests its isomer shifts missed 6 measured ones by 6 mm/s on average, of a range of 92."}, "notes": ["The parameters are for atoms at rest. They are calculated with harder PAW data than usual. Velocities are for the γ ray of 59.54 keV. They are calculated without the U, on the structure and in the magnetic order that r²SCAN+U gave. The coupling is eQVzz, for the ground level's tabulated quadrupole moment Q of +3886 mb (Stone, IAEA, INDC(NDS)-0833, 2021).", "The isomer shift is against NpAl₂, from the density at the nucleus by a straight line that is fitted to the measured shifts of 6 sites. So few sites, of which only one is in a metal, make the known error itself unsure. The one of Np(VI) was missed by 16 mm/s when it was left out of the fit. We haven't compared this nucleus's calculated couplings with measured ones.", "Spin–orbit coupling is left out, which can move the gradients at and beside Np and Pu. In our tests it moved some heavy elements' by next to nothing, and Bi's in Bi₂Se₃ by over half.", "The gradients are those of the magnetic state, whose order, uneven filling of the orbitals or slight distortion can give a site a gradient or an asymmetry that the structure's symmetry forbids.", "The line was fitted to shifts from −57 to +35 mm/s, so one outside that range may be further off.", "The remaining notes are on the crystal's structure and ground state.", "The ground state's moments on neptunium and plutonium are the spins alone, without the orbital moments that spin–orbit coupling brings. The real moments on neptunium and plutonium, and their order, may be quite different, or they may vanish.", "With spin–orbit coupling a gap in r²SCAN+U is usually too narrow, so it needn't be nearer the real one than the gap without.", "r²SCAN+U can choose the wrong magnetic order, or give one to a crystal that really has none.", "With a U, an order of the f orbitals can distort a crystal far more than it really does."], "caution": "The crystal's structure or ground state is in some doubt; see the notes after the results.", "structure": {"cell": {"a": 8.624, "c": 8.617}, "sites": [["Rb", "8f", 0.25, 0.25, 0.25], ["Np", "2a", 0, 0, 0], ["Pu", "2b", 0, 0, 0.5], ["Pu", "4c", 0, 0.5, 0], ["O", "4d", 0, 0.5, 0.25], ["O", "4e", 0, 0, 0.2406], ["O", "8i", 0.2408, 0, 0], ["O", "8j", 0.2412, 0.5, 0]], "relaxed_in": "r²SCAN+U (U = 1 eV on Np and 1 eV on Pu)", "starting_structure": "a calculated one from the Alexandria database"}, "values": {"sites": {"Np": {"isomer_shift_mm_per_s": -60, "quadrupole_coupling_mm_per_s": null}}}, "ground_state": {"method": "r²SCAN+U", "program": "dft", "energy_above_hull_meV_per_atom": 52, "magnetic_order": "antiferromagnetic"}, "notes_on_the_results": {"notes": ["At Np the calculation gives a quadrupole coupling eQVzz of −6.54 mm/s, from Vzz = −3.34 towards a neighbouring O and η = 0.01, with Vzz in 10²¹ V/m².", "No quadrupole coupling is given as a value, since the f shell may be partly filled, and this calculation can't be relied on for which of its orbitals are filled.", "No hyperfine field is given, since at Np it usually comes mostly from the 5f electrons' orbital moment, which needs spin–orbit coupling.", "The remaining notes are on the crystal's structure and ground state.", "The crystal's relaxation began in space group Im-3m with 20 atoms in the primitive cell, and didn't keep that symmetry.", "In rougher runs, whose k-points may differ, another magnetic order lies only 0.7 meV per Np or Pu atom above the one that is given, and has a gap in r²SCAN+U that is about 0.4 eV narrower.", "The electrons with a U may settle in several states, and this is the lowest that a search found in this cell.", "The ground state's band edges weren't searched for again with spin–orbit coupling, so its gap with that may be too wide."]}, "run_times": {"this_property": ["r²SCAN single point, 2 runs (40 atoms, spin-polarised): 2.0 min (16 k-points) and 2.7 min (54 k-points) on 16 vCPUs (Intel Xeon).", "r²SCAN single point with electric field gradients (40 atoms, 54 k-points, spin-polarised, 800 eV cutoff): 8.1 min on 16 vCPUs (Intel Xeon).", "Together these used 3.4 vCPU-hours."]}}